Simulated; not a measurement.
{"formula": "Sc6As5S", "space_group": "C2/m", "property": "relaxed structure and formation energy", "method": {"name": "r²SCAN", "program": "dft", "known_error": "On compounds other than oxides and halides in our tests, it missed measured formation enthalpies by 0.06 eV per atom and volumes by 1.6% on average. Its competing phases and elements may have used any of our builds. Put on one zero, their energies agreed within 0.13 meV per atom in nine of ten, but about one magnetic run in fifty ended in another state."}, "notes": ["A learned potential took the relaxation's first steps, and DFT finished it. No distortion of lower symmetry was looked for, except any that an order of spins or orbitals brings, so the crystal may be unstable against one.", "The hull is built from a list of measured and predicted phases of these elements, in the same method. Most of those were relaxed by a learned potential and then loosely by DFT, which in a few left the potential's cell as it was.", "In our tests the cohesive energies of 22 transition metals missed by 0.4 eV per atom on average, and a compound carries its elements' errors in proportion.", "The states at the Fermi level are averaged over about 0.1 eV.", "A label such as Sc1 counts that element's sites, in the structure's order.", "The formation energy is relative to hcp Sc (ferromagnetic in r²SCAN, unlike the real metal; the moments lower that metal by about 40 meV per Sc atom), black As (not its usual form) and orthorhombic S₈.", "Our list of phases has no other structure of this formula, so none was compared."], "values": {"formation_energy_eV_per_atom": -1.706, "energy_above_hull_meV_per_atom": 0, "cohesive_energy_eV_per_atom": 5.16, "band_gap_eV": 0.0, "states_at_fermi_level_per_eV_per_atom": 0.18, "unenhanced_sommerfeld_coefficient_mJ_per_K2_per_mol_of_atoms": 0.43, "density_g_per_cm3": 4.67, "volume_Å3_per_atom": 20.06, "magnetic_order": "none", "dimensions_of_bonding": 3, "is_polar": false, "nearest_neighbours_Å": {"Sc–As": 2.71, "Sc–S": 2.71}, "neighbours": {"Sc1": "5 As (3 at 2.71 and 2 at 2.72 Å) and 1 S at 2.72 Å [ScAs₅S octahedron]", "Sc2": "1 S at 2.71 Å and 5 As at 2.72 Å [ScSAs₅ octahedron]", "As1": "6 Sc (2 at 2.71 and 4 at 2.72 Å)", "As2": "6 Sc (2 at 2.71 and 4 at 2.72 Å)", "As3": "6 Sc at 2.72 Å", "S": "6 Sc (4 at 2.71 and 2 at 2.72 Å)"}, "shortest_distances_of_other_pairs_Å": {"Sc–Sc": 3.83}, "lowest_mixture_of_other_formulas": [{"formula": "Sc5As4S", "space_group": "I4/m", "share_of_atoms": 0.833, "formation_energy_eV_per_atom": -1.726, "structure_is_by_analogy": true}, {"formula": "ScAs", "space_group": "Fm-3m", "share_of_atoms": 0.167, "formation_energy_eV_per_atom": -1.593, "structure_is_from": "the Materials Project"}], "energy_above_that_mixture_meV_per_atom": -3}, "structure": {"cell": {"a": 6.658, "b": 11.524, "c": 6.654, "beta": 109.48}, "sites": [["Sc", "4i", 0.2503, 0, 0.751], ["Sc", "8j", 0.2498, 0.3334, 0.7498], ["As", "2a", 0, 0, 0], ["As", "4g", 0, 0.3333, 0], ["As", "4h", 0, 0.1667, 0.5], ["S", "2d", 0, 0.5, 0.5]], "relaxed_in": "r²SCAN", "before_relaxation": {"source": "a calculated one from the Alexandria database", "space_group": "C2/m", "cell": {"a": 6.67, "b": 11.541, "c": 6.669, "beta": 109.47}, "sites": [["Sc", "4i", 0.2518, 0, 0.7508], ["Sc", "8j", 0.2487, 0.3341, 0.7487], ["As", "2a", 0, 0, 0], ["As", "4g", 0, 0.3326, 0], ["As", "4h", 0, 0.1665, 0.5], ["S", "2d", 0, 0.5, 0.5]]}}, "notes_on_the_results": {"notes": ["Through its 5 As and 1 S, each Sc shares edges with 12 Sc, and corners with 6 Sc (Sc–As/S–Sc 180°).", "The relaxed crystal is itself among the listed phases, one from Alexandria.", "No lower state came from starting with parallel spins."]}, "run_times": {"relaxation_and_ground_state": ["The learned potential PET-MAD, first guess at the structure, which DFT may not use (12 atoms): 13 s on 4 vCPUs (AMD EPYC).", "r²SCAN single point, 2 runs (12 atoms): 12 s (135 k-points, light settings) and 13 s (36 k-points, spin-polarised) on 4 vCPUs (AMD EPYC).", "r²SCAN single point, 3 runs (12 atoms): from 10 s (135 k-points, spin-polarised, light settings) to 13 s (448 k-points) on 16 vCPUs (AMD EPYC), summing to 35 s.", "r²SCAN relaxation (12 atoms, 180 k-points, 4 steps): 11 s on 16 vCPUs (AMD EPYC).", "r²SCAN single point with band energies (12 atoms, 192 k-points, bands at 276 k-points): 20 s on 16 vCPUs (AMD EPYC).", "Together these used 20 vCPU-minutes."]}}